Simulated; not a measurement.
{"formula": "BaP3", "space_group": "P2_1/c", "property": "band gap under pressure", "method": {"name": "r²SCAN+rVV10, from cells of slightly less and more volume with the shape and atoms relaxed, at 0 K", "program": "dft", "known_error": "In our tests of r²SCAN on nine mostly stiff crystals without moments, the gap's dE/d ln V was on average 1.0 eV from the measured one and its dE/dP 7 meV per GPa, though a soft crystal's error per GPa can be many times that."}, "notes": ["The remaining notes are on the crystal's structure and ground state.", "A real form can lie above another if it is made at high pressure or temperature. DFT can also misrank two forms, as r²SCAN puts rutile above anatase, and hcp Co above bcc.", "The gap in r²SCAN+rVV10 is typically 20 to 30% too narrow, by our tests."], "values": {"gap_slope_with_pressure_meV_per_GPa": -46.6, "gap_slope_with_log_volume_eV": 2.07, "least_direct_gap_slope_with_log_volume_eV": 2.01, "hydrostatic_bulk_modulus_GPa": 44.5}, "structure": {"cell": {"a": 6.502, "b": 7.759, "c": 8.19, "beta": 104.81}, "sites": [["Ba", "4e", 0.1894, 0.1133, 0.3027], ["P", "4e", 0.1964, 0.7281, 0.5423], ["P", "4e", 0.3098, 0.5396, 0.1865], ["P", "4e", 0.4609, 0.6311, 0.4443]], "relaxed_in": "r²SCAN+rVV10", "starting_structure": "a calculated one from the Materials Project"}, "ground_state": {"method": "r²SCAN+rVV10", "program": "dft", "energy_above_hull_meV_per_atom": 12, "band_gap_eV": 1.59, "magnetic_order": "none"}, "notes_on_the_results": {"notes": ["With 2% less and more volume (steps of 0.02 in ln V), and the shape and atoms relaxed, the pressure changes by +0.94 and −0.85 GPa, which is a bulk modulus of 44.5 GPa. Each 1% of volume changes a by 0.33%, b by 0.47% and c by 0.22%, and the angles too.", "The r²SCAN+rVV10 gap changes by −43 meV when squeezed and by +40 meV when stretched, so dE/d ln V is 2.07 eV and dE/dP is −46.6 meV per GPa.", "The least direct gap changes by −41 meV when squeezed and by +39 meV when stretched, so its dE/d ln V is 2.01 eV and its dE/dP is −45.0 meV per GPa.", "The remaining notes are on the crystal's structure and ground state.", "The crystal lies 12 meV per atom above another structure of this formula, one from the Materials Project in space group C2/m."]}, "run_times": {"this_property": ["r²SCAN+rVV10 relaxation in a fixed cell, 7 runs (16 atoms, 96 k-points): from 9 s (1 step) to 27 s (6 steps) on 16 vCPUs (AMD EPYC), summing to 2.1 min.", "r²SCAN+rVV10 single point with band energies, 3 runs (16 atoms, 24 k-points, bands at 43 k-points): 7 to 9 s each on 16 vCPUs (AMD EPYC), summing to 25 s.", "Together these used 41 vCPU-minutes."]}}